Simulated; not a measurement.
{"formula": "Sr2C2I", "space_group": "P-1", "property": "electric field gradients and quadrupole couplings", "method": {"name": "r²SCAN+rVV10", "program": "dft", "known_error": "In our tests on 74 crystals, 83 quadrupole couplings of various elements lay typically 10% from the measured ones, and within 25% four times in five, though small ones can be far off."}, "notes": ["The gradients are for atoms at rest. Vzz is the tensor's principal value of largest size. A coupling is the size of eQVzz/h, for the isotope's tabulated quadrupole moment Q (Stone, IAEA, INDC(NDS)-0833, 2021). A site's number counts its element's sites in the structure's order.", "Spin–orbit coupling is left out, which can move the gradients at and beside I. In our tests it moved some heavy elements' by next to nothing, and Bi's in Bi₂Se₃ by over half."], "caution": "Some of these results are doubtful; see the notes after them.", "values": {"sites": {"Sr1": {"Vzz_1e21_V_per_m2": 3.46, "asymmetry": 0.45, "isotope": "87Sr", "quadrupole_coupling_size_MHz": 25.5, "highest_NQR_line_MHz": 4.18}, "Sr2": {"Vzz_1e21_V_per_m2": -5.66, "asymmetry": 0.26, "isotope": "87Sr", "quadrupole_coupling_size_MHz": 41.7, "highest_NQR_line_MHz": 6.92}, "C1": {"Vzz_1e21_V_per_m2": -5.83, "asymmetry": 0.06}, "C2": {"Vzz_1e21_V_per_m2": -5.92, "asymmetry": 0.35}, "I": {"Vzz_1e21_V_per_m2": -4.05, "asymmetry": 0.99, "isotope": "127I", "quadrupole_coupling_size_MHz": 67.4, "highest_NQR_line_MHz": 17.9}}}, "structure": {"cell": {"a": 4.413, "b": 7.677, "c": 7.975, "alpha": 78.83, "beta": 76.02, "gamma": 87.79}, "sites": [["Sr", "2i", 0.0261, 0.3458, 0.3234], ["Sr", "2i", 0.3291, 0.1183, 0.7071], ["C", "2i", 0.1282, 0.9791, 0.4491], ["C", "2i", 0.4113, 0.4364, 0.499], ["I", "2i", 0.2894, 0.7354, 0.0077]], "relaxed_in": "r²SCAN+rVV10", "starting_structure": "a calculated one from the Open Quantum Materials Database"}, "ground_state": {"method": "r²SCAN+rVV10", "program": "dft", "energy_above_hull_meV_per_atom": 32, "magnetic_order": "none"}, "notes_on_the_results": {"notes": ["By Löwdin's projections, I's p orbital along the axis of Vzz holds 1.78 electrons, and the two across it 1.75 each on average. These counts move charge from anions to cations, so they compare only between sites with like neighbours, and to about 0.03 electron. In our tests an imbalance of under 0.2 electron followed the gradient poorly.", "At Sr1, Sr2, C1 and C2, a coarser mesh of k-points may change the gradient by up to a quarter, or by 0.04 × 10²¹ V/m² where it is small.", "Where the asymmetry is near 1, Vzz's sign and axis say little.", "The remaining notes are on the crystal's structure and ground state.", "The crystal lies 32 meV per atom above another structure of this formula, one from our own calculations in space group C2/m."]}, "run_times": {"this_property": ["r²SCAN+rVV10 single point with electric field gradients, 2 runs (10 atoms): 22 s (840 k-points) and 2.0 min (1,710 k-points) on 16 vCPUs.", "r²SCAN+rVV10 single point (10 atoms, 350 k-points): 30 s on 16 vCPUs (Intel Xeon).", "Together these used 47 vCPU-minutes."]}}